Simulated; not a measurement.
{"formula": "HfTi2Pd4Sb4", "space_group": "I-42m", "property": "elastic stiffness", "method": {"name": "r²SCAN, from the stresses under strains of about 1% with the atoms relaxed, at 0 K", "program": "dft", "known_error": "In our tests of r²SCAN on semiconductors and insulators without moments, the bulk modulus was typically 6% from the measured one (167 crystals), and the shear modulus 4%, mostly too high (57)."}, "notes": ["The constants are the independent ones, in Voigt's notation, with x along a and y in the plane of a and b.", "The first three moduli are a polycrystal's, as Hill's means of Reuss's and Voigt's bounds, and they give the sound speeds and the Debye temperature. The hydrostatic bulk modulus is a single crystal's, in the limit of zero pressure. The minimum conductivity is Cahill's estimate of what vibrations alone would carry in the same solid fully disordered, at high temperature, and isn't the crystal's.", "An elastically stable crystal can still have unstable vibrations.", "The values leave out spin–orbit coupling."], "caution": "The crystal's structure or ground state is in some doubt; see the notes after the results.", "values": {"bulk_modulus_GPa": 116, "shear_modulus_GPa": 41.7, "young_modulus_GPa": 112, "poisson_ratio": 0.34, "elastically_stable": true, "elastic_constants_GPa": {"C11": 157, "C12": 97.7, "C13": 95.6, "C33": 152, "C44": 50.3, "C66": 57.0}, "density_g_per_cm3": 8.27, "hydrostatic_bulk_modulus_GPa": 116, "bulk_modulus_bounds_GPa": [116, 116], "shear_modulus_bounds_GPa": [40.0, 43.3], "universal_anisotropy_index": 0.42, "bulk_over_shear_modulus": 2.78, "young_moduli_along_x_y_z_GPa": [82.6, 82.6, 79.9], "linear_compressibilities_along_x_y_z_per_TPa": [2.75, 2.75, 3.13], "longitudinal_sound_speed_km_per_s": 4.55, "transverse_sound_speed_km_per_s": 2.24, "mean_sound_speed_km_per_s": 2.52, "debye_temperature_K": 269, "minimum_lattice_thermal_conductivity_W_per_m_K": 0.65}, "structure": {"cell": {"a": 6.233, "c": 12.271}, "sites": [["Hf", "2a", 0, 0, 0], ["Ti", "4d", 0, 0.5, 0.25], ["Pd", "8i", 0.2405, 0.2405, 0.1317], ["Sb", "4c", 0, 0.5, 0], ["Sb", "4e", 0, 0, 0.2608]], "relaxed_in": "r²SCAN", "starting_structure": "a calculated one from the Open Quantum Materials Database"}, "ground_state": {"method": "r²SCAN", "program": "dft", "energy_above_hull_meV_per_atom": 5, "magnetic_order": "none"}, "notes_on_the_results": {"notes": ["The remaining notes are on the crystal's structure and ground state.", "Without spin–orbit coupling, a narrow gap in r²SCAN of a compound of Sb, Te, Hg or Tl can be too wide as well as too narrow."]}, "run_times": {"this_property": ["r²SCAN relaxation in a fixed cell for the elastic constants, 5 runs (11 atoms, 245 k-points): from 32 s (2 steps) to 1.9 min (4 steps) on 16 vCPUs (AMD EPYC), summing to 5.4 min."]}}